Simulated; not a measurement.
{"material": "GaN with Zn on 4.17% of the cation sites and Si on 4.17% of the cation sites, stress-free", "series": ["Wurtzites with 2 Zn on cation sites and 2 Si on cation sites, in a cell of 48 formula units, stress-free: the host changes", "GaN with 2 X on cation sites and 2 Si on cation sites, in a cell of 48 formula units, stress-free: the element X changes", "GaN with 2 Zn on cation sites and 2 X on cation sites, in a cell of 48 formula units, stress-free: the element X changes", "GaN with n Zn on cation sites and n Si on cation sites, in a cell of 48 formula units, stress-free: the number n changes"], "method": "Plane-wave PAW DFT in our DFT code, with static nuclei, in a neutral periodic cell of 48 formula units, Ga44Zn2Si2N48. Structures were searched with the learned potential PET-MAD, which also proposed the steps, and relaxed on r²SCAN+rVV10's forces at the k-point (¼, ¼, ¼). Values in r²SCAN, PBEsol and LDA are each relaxed again in that functional, on its own lattice, and HSE06's are single points on the r²SCAN+rVV10 structures. Energies, gaps and charges are taken on four k-points that include Γ, after a search for lower electronic states, which also tries spin in the main method, and in the others if the gap is narrow. A gap is between the last filled and the first empty level there, a defect's included. The smooth cutoff is centred at 570 eV, or 510 eV in HSE06. The cell's size and c/a are free, and it keeps its hexagonal or cubic shape. The cations are in one fixed quasi-random arrangement. Coordinations are Hoppe's effective ones, with their weighted bond lengths. The layered structure is the wurtzite's own cell, relaxed with each column's mean buckling held at zero, so it needn't be a minimum. Rock salt and zinc blende have a quasi-random arrangement of their own. Two cells' levels are lined up by the mean electrostatic potential at their N atoms. There is no vibrational, surface or interface energy.", "known_errors": ["The checks against measurements give mean differences, for r²SCAN+rVV10 unless another method is named. Our marks were set beforehand. A value's is in brackets, and changes between compositions or stresses have to be within 50% of their size, with 80% going the right way.", "The lattice constant a, against AlScN and GaScN films: 0.8% off on 13 values (mark 1%); the changes are 31% off; 9 of 9 go the right way. This met our marks.", "The ratio c/a, against AlScN, AlBN, GaScN and ZnMgO films: 0.9% off on 20 values (mark 1.5%); the changes are 33% off; 12 of 12 go the right way. This met our marks.", "The HSE06 gap, against AlScN, AlBN, AlYN and ZnMgO films: 12% off on 13 values (mark 10%); the changes are 39% off; 7 of 8 go the right way. This missed our marks.", "The dopant's share past which rock salt is lower than wurtzite, against where it first appears in films: 33% off on 4 values (mark 25%). This missed our marks. It's 49% against 35 to 40% in AlScN, 37% against 58% in ZnMgO, and 19% against 30% in AlCrN.", "Other dopants weren't checked, nor the effects of vacancies or strain.", "VASP's r²SCAN+rVV10 differs by 1% on 7 energies (of 339 meV per formula unit on average).", "In undoped crystals, on 33 energies (of 350 meV per formula unit on average), the differences from the RPA are 3% for r²SCAN+rVV10, 5% for r²SCAN, 9% for PBEsol, 6% for LDA and 4% for HSE06.", "A doped cell's stress-free phases are searched twice, the second time harder. So a lower form may remain.", "Another quasi-random arrangement of the dopants changed 36 energies between phases by 5% on average, and 27 meV per formula unit at most."], "energy_over_the_wurtzite_phase_meV_per_formula_unit": {"layered hexagonal (held flat)": {"r²SCAN+rVV10": 486.5, "r²SCAN": 492.1, "PBEsol": 460.6, "LDA": 478.7, "HSE06": 486.6, "methods_agree_on_the_sign": "yes"}, "rock salt": {"r²SCAN+rVV10": 881.9, "r²SCAN": 936.3, "PBEsol": 843.5, "LDA": 863.2, "HSE06": 940.1, "methods_agree_on_the_sign": "yes"}, "zinc blende": {"r²SCAN+rVV10": 18.1, "r²SCAN": 18.4, "PBEsol": 15.7, "LDA": 15.0, "HSE06": 23.5, "methods_agree_on_the_sign": "yes"}}, "lowest_of_these": {"r²SCAN+rVV10": "wurtzite", "r²SCAN": "wurtzite", "PBEsol": "wurtzite", "LDA": "wurtzite", "HSE06": "wurtzite"}, "changes": {"from": "GaN, stress-free", "the layered hexagonal (held flat) phase's energy over the wurtzite phase's, in meV per formula unit": {"r²SCAN+rVV10": -3.7, "r²SCAN": -3.3, "PBEsol": -7.5, "LDA": -8.3, "HSE06": -3.1, "methods_agree_on_the_sign": "yes"}, "the rock salt phase's energy over the wurtzite phase's, in meV per formula unit": {"r²SCAN+rVV10": -9.4, "r²SCAN": -10.8, "PBEsol": -17.0, "LDA": -17.4, "HSE06": -15.0, "methods_agree_on_the_sign": "yes"}, "the zinc blende phase's energy over the wurtzite phase's, in meV per formula unit": {"r²SCAN+rVV10": 4.4, "r²SCAN": 4.4, "PBEsol": 4.1, "LDA": 4.2, "HSE06": 4.6, "methods_agree_on_the_sign": "yes"}, "the wurtzite phase's gap, in eV": {"r²SCAN+rVV10": -0.15, "r²SCAN": -0.14, "PBEsol": -0.14, "LDA": -0.15, "HSE06": -0.11, "methods_agree_on_the_sign": "yes"}, "the wurtzite phase's last filled and first empty levels, in eV": {"HSE06": [0.16, 0.05]}}, "phases": {"wurtzite": {"search": "PET-MAD relaxed 51 starts, of which 51 kept this phase, and r²SCAN+rVV10 refined 2.", "r²SCAN+rVV10": {"a_A": 3.169, "c_A": 5.164, "c_over_a": 1.63, "mean_u": 0.3765, "least_and_most_buckling_of_a_column_A": [0.58, 0.74], "volume_per_cation_site_A3": 22.45, "by_element": {"Ga": {"coordination": 4.0, "bond_A": 1.942, "bader_charge_e": 1.67}, "Zn": {"coordination": 4.0, "bond_A": 2.015, "bader_charge_e": 1.12}, "Si": {"coordination": 4.0, "bond_A": 1.776, "bader_charge_e": 3.15}, "N": {"coordination": 3.9, "bond_A": 1.933, "bader_charge_e": -1.71}}}, "r²SCAN": {"a_A": 3.176, "c_A": 5.175}, "PBEsol": {"a_A": 3.174, "c_A": 5.176}, "LDA": {"a_A": 3.145, "c_A": 5.131}, "gap_eV": {"r²SCAN+rVV10": 2.22, "r²SCAN": 2.22, "PBEsol": 1.75, "LDA": 1.98, "HSE06": 3.15}}, "layered hexagonal (held flat)": {"r²SCAN+rVV10": {"a_A": 3.293, "c_A": 4.69, "c_over_a": 1.424, "mean_u": 0.5, "least_and_most_buckling_of_a_column_A": [0.0, 0.0], "volume_per_cation_site_A3": 22.03, "by_element": {"Ga": {"coordination": 3.5, "bond_A": 1.936, "bader_charge_e": 1.71}, "Zn": {"coordination": 3.3, "bond_A": 1.978, "bader_charge_e": 1.14}, "Si": {"coordination": 4.0, "bond_A": 1.822, "bader_charge_e": 3.12}, "N": {"coordination": 3.5, "bond_A": 1.929, "bader_charge_e": -1.74}}}, "r²SCAN": {"a_A": 3.294, "c_A": 4.732}, "PBEsol": {"a_A": 3.299, "c_A": 4.71}, "LDA": {"a_A": 3.271, "c_A": 4.66}, "gap_eV": {"r²SCAN+rVV10": 1.91, "r²SCAN": 1.87, "PBEsol": 1.41, "LDA": 1.69, "HSE06": 2.74}, "last_filled_and_first_empty_levels'_shifts_from_the_wurtzite_phase_eV": {"HSE06": [0.36, -0.05]}}, "rock salt": {"search": "PET-MAD relaxed 51 starts, of which 51 kept this phase, and r²SCAN+rVV10 refined 2.", "r²SCAN+rVV10": {"a_A": 4.203, "volume_per_cation_site_A3": 18.56, "by_element": {"Ga": {"coordination": 5.9, "bond_A": 2.101, "bader_charge_e": 1.76}, "Si": {"coordination": 6.0, "bond_A": 1.953, "bader_charge_e": 3.1}, "Zn": {"coordination": 6.0, "bond_A": 2.18, "bader_charge_e": 1.23}, "N": {"coordination": 5.9, "bond_A": 2.094, "bader_charge_e": -1.8}}}, "r²SCAN": {"a_A": 4.212}, "PBEsol": {"a_A": 4.213}, "LDA": {"a_A": 4.176}, "gap_eV": {"r²SCAN+rVV10": 0.92, "r²SCAN": 0.9, "PBEsol": 0.35, "LDA": 0.37, "HSE06": 1.75}, "last_filled_and_first_empty_levels'_shifts_from_the_wurtzite_phase_eV": {"HSE06": [0.19, -1.21]}}, "zinc blende": {"search": "PET-MAD relaxed 51 starts, of which 51 kept this phase, and r²SCAN+rVV10 refined 2.", "r²SCAN+rVV10": {"a_A": 4.479, "volume_per_cation_site_A3": 22.46, "by_element": {"Ga": {"coordination": 4.0, "bond_A": 1.942, "bader_charge_e": 1.66}, "Si": {"coordination": 4.0, "bond_A": 1.774, "bader_charge_e": 3.14}, "Zn": {"coordination": 4.0, "bond_A": 2.009, "bader_charge_e": 1.11}, "N": {"coordination": 3.9, "bond_A": 1.933, "bader_charge_e": -1.69}}}, "r²SCAN": {"a_A": 4.488}, "PBEsol": {"a_A": 4.487}, "LDA": {"a_A": 4.446}, "gap_eV": {"r²SCAN+rVV10": 1.65, "r²SCAN": 1.65, "PBEsol": 1.22, "LDA": 1.44, "HSE06": 2.6}, "last_filled_and_first_empty_levels'_shifts_from_the_wurtzite_phase_eV": {"HSE06": [0.36, -0.19]}}}, "r²SCAN+rVV10_structure_of_the_wurtzite_phase": {"cell_A": [[9.506, 0.0, 0.0], [0.0, 10.977, 0.0], [0.0, 0.0, 10.329]], "fractional_positions": {"Ga": "0.0001 0.9999 0.0001; 0.1675 0.2504 0.9991; 0.9994 0.1668 0.2500; 0.1682 0.4162 0.2505; 0.0028 0.9996 0.5001; 0.1704 0.2492 0.5006; 0.0003 0.1670 0.7499; 0.1684 0.4165 0.7465; 0.0010 0.4993 0.9987; 0.1674 0.7498 0.9991; 0.9999 0.6653 0.2509; 0.1671 0.9168 0.2520; 0.0000 0.5005 0.5023; 0.1651 0.7499 0.5014; 0.9992 0.6666 0.7499; 0.1675 0.9174 0.7505; 0.3337 0.9998 0.9991; 0.5005 0.2520 0.9997; 0.3344 0.1664 0.2508; 0.4973 0.4190 0.2510; 0.4962 0.2494 0.5026; 0.3351 0.1652 0.7502; 0.3347 0.4992 0.9984; 0.5015 0.7482 0.9988; 0.3335 0.6639 0.2509; 0.5017 0.9166 0.2520; 0.5004 0.7498 0.4984; 0.3338 0.6660 0.7462; 0.4988 0.9166 0.7497; 0.6665 0.0002 0.9995; 0.8327 0.2499 0.9992; 0.6662 0.1675 0.2509; 0.8343 0.4178 0.2505; 0.6637 0.0000 0.5009; 0.8330 0.2490 0.5014; 0.6645 0.1670 0.7493; 0.8312 0.4173 0.7495; 0.6655 0.5009 0.9992; 0.8316 0.7495 0.9996; 0.8311 0.9176 0.2519; 0.6662 0.5008 0.5000; 0.8338 0.7519 0.4981; 0.6674 0.6660 0.7483; 0.8336 0.9171 0.7495", "Zn": "0.3332 0.0001 0.5023; 0.5008 0.4170 0.7489", "Si": "0.3321 0.5010 0.5010; 0.6667 0.6664 0.2505", "N": "0.9983 0.9985 0.1885; 0.1662 0.2504 0.1883; 0.0013 0.1686 0.4383; 0.1788 0.4247 0.4423; 0.0001 0.0004 0.6887; 0.1672 0.2499 0.6883; 0.0000 0.1669 0.9388; 0.1679 0.4175 0.9353; 0.0012 0.4995 0.1885; 0.1679 0.7486 0.1887; 0.9986 0.6653 0.4380; 0.1621 0.9114 0.4365; 0.0000 0.4996 0.6893; 0.1658 0.7499 0.6891; 0.9989 0.6669 0.9399; 0.1658 0.9159 0.9400; 0.3350 0.9981 0.1879; 0.5017 0.2533 0.1898; 0.3332 0.1721 0.4349; 0.4864 0.4259 0.4427; 0.3330 0.9987 0.6963; 0.4995 0.2456 0.6869; 0.3340 0.1672 0.9404; 0.5009 0.4181 0.9441; 0.3322 0.5003 0.1871; 0.5126 0.7413 0.1932; 0.3331 0.6539 0.4420; 0.5045 0.9115 0.4360; 0.3271 0.5036 0.6699; 0.5012 0.7488 0.6857; 0.3341 0.6660 0.9362; 0.5008 0.9142 0.9405; 0.6667 0.0006 0.1878; 0.8322 0.2521 0.1881; 0.6652 0.1685 0.4385; 0.8334 0.4162 0.4378; 0.6670 0.9990 0.6892; 0.8332 0.2501 0.6892; 0.6663 0.1665 0.9385; 0.8325 0.4175 0.9398; 0.6666 0.5135 0.1951; 0.8197 0.7431 0.1934; 0.6676 0.6661 0.4224; 0.8329 0.9183 0.4387; 0.6723 0.5041 0.6834; 0.8335 0.7507 0.6860; 0.6672 0.6665 0.9368; 0.8333 0.9155 0.9394"}}, "run_times": ["one phase's search with PET-MAD, and its r²SCAN+rVV10 relaxations in our DFT code, 6 runs (96 atoms): 124 to 420 s each on 8 vCPUs (AMD EPYC, Intel Xeon).", "one route's r²SCAN+rVV10 relaxations and elastic bands in our DFT code, with starts and steps from PET-MAD (96 atoms): 2,251 s on 8 vCPUs (Intel Xeon).", "r²SCAN+rVV10 single points in our DFT code, with a search for lower electronic states and Bader charges (96 atoms): 511 s on 8 vCPUs (AMD EPYC).", "the phases, bands and saddle relaxed again in r²SCAN, in our DFT code, with steps from PET-MAD (96 atoms): 2,167 s on 8 vCPUs (Intel Xeon).", "r²SCAN single points in our DFT code, with a search for lower electronic states (96 atoms): 214 s on 8 vCPUs (Intel Xeon).", "the phases, bands and saddle relaxed again in PBEsol, in our DFT code, with steps from PET-MAD (96 atoms): 409 s on 8 vCPUs (AMD EPYC).", "PBEsol single points in our DFT code, with a search for lower electronic states (96 atoms): 328 s on 8 vCPUs (Intel Xeon).", "the phases, bands and saddle relaxed again in LDA, in our DFT code, with steps from PET-MAD (96 atoms): 392 s on 8 vCPUs (Intel Xeon).", "LDA single points in our DFT code, with a search for lower electronic states (96 atoms): 225 s on 8 vCPUs (AMD EPYC 9755).", "HSE06 single points in our DFT code, with a search for lower electronic states (96 atoms): 2,135 s on 16 vCPUs (Intel Xeon)."]}